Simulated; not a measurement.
{"formula": "LaRh2", "space_group": "Fd-3m", "property": "relaxed structure and ground state", "method": {"name": "r²SCAN+D4", "program": "dft", "in_general": "The crystal is relaxed with density functional theory in a plane-wave PAW code, using r²SCAN+D4, with spin. That is r²SCAN, a meta-GGA functional, with the D4 correction for dispersion forces. DFT starts from a learned potential's guess (PET-MAD or PET-OMat) where that lies near the starting structure, and from the starting structure too where the guess goes far. A few collinear magnetic orders are tried wherever a moment survives, and the relaxation keeps the starting symmetry unless such an order lowers it. All this is at 0 K, for perfectly ordered crystals, without zero-point energy, spin–orbit coupling or a Hubbard U. D4 adds an attraction between pairs of atoms, whose strength goes by their elements, their numbers of neighbours and their estimated charges, and a term for triples. For many elements the pairs' strength can change abruptly with the number of neighbours, which put steps of up to 40 meV per atom in the energies of their measured crystals as we scaled the cells. Such steps turned up with Be, Na, Mg, K, Ca, Cr, Mn, Fe, Co, Ni, Rb, Sr, Tc, Ru, Pd, In, Sn, Cs, Ba, Eu, Re, Os, Tl and Pb, though seldom with some of them. Smaller ones, of up to about 7 meV per atom, also turned up with some of the other elements, most often Mo and W."}, "values": {"volume_Å3_per_atom": 18.47, "density_g_per_cm3": 10.33, "formation_energy_eV_per_atom": -0.718, "band_gap_eV": 0.0, "magnetic_order": "none"}, "structure": {"origin_choice": 2, "cell": {"a": 7.624}, "sites": [["La", "8a", 0.125, 0.125, 0.125], ["Rh", "16d", 0.5, 0.5, 0.5]], "relaxed_in": "r²SCAN+D4", "starting_structure": "a measured one from the Crystallography Open Database", "before_relaxation": {"space_group": "Fd-3m", "origin_choice": 2, "cell": {"a": 7.628}, "sites": [["La", "8a", 0.125, 0.125, 0.125], ["Rh", "16d", 0.5, 0.5, 0.5]]}}, "measured": ["Measured at an unlisted temperature: a = 7.628 Å (Transactions of the Metallurgical Society of AIME 245, 1561, 1969; COD 1539384). The relaxed volume is 0.2% smaller."], "notes_on_the_results": {"notes": ["Relaxed LaRh₂: space group Fd-3m, 6 atoms in the primitive cell, 18.47 Å³ per atom, 10.33 g/cm³", "Neighbours: La has 12 Rh at 3.16 Å and 4 La at 3.30 Å. Rh has 6 Rh at 2.70 Å and 6 La at 3.16 Å [icosahedron].", "Formation energy: −0.718 eV per atom, from double hcp La (space group P6_3/mmc) and fcc Rh (space group Fm-3m).", "Magnetism: no moments. No lower state came from starting with parallel spins.", "Band gap (r²SCAN+D4): none, so it is a metal. The density of states at the Fermi level, averaged over about 0.1 eV, is 0.40 per eV per atom."]}, "run_times": {"this_calculation": ["The learned potential PET-MAD, first guess at the structure, which DFT may not use (6 atoms): 12 s on 4 vCPUs (AMD EPYC).", "r²SCAN+D4 single point, 5 runs (6 atoms): from 6 s (5×5×5 k-mesh, spin-polarised) to 9 s (9×9×9 k-mesh) on 4 vCPUs (AMD EPYC), summing to 36 s.", "r²SCAN+D4 relaxation (6 atoms, 7×7×7 k-mesh, 5 steps): 8 s on 4 vCPUs (AMD EPYC).", "r²SCAN+D4 single point with band energies (6 atoms, 432 k-points, bands at 72 k-points): 7 s on 4 vCPUs (AMD EPYC).", "Together these used 4.2 vCPU-minutes."]}}